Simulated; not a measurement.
{"property": "XPS core-level shifts at a defect", "host": "β-Si₃N₄", "formula": "Si3N4", "space_group": "P6_3/m", "defect": "Al on a site of Si next to C on a site of Si", "symbol": "Al_Si–C_Si(-1)", "charge": -1, "series": ["Core-level shifts of Al in β-Si₃N₄", "Core-level shifts of C in β-Si₃N₄", "Core-level shifts of the host's atoms around a guest on a site of Si next to C on a site of Si in β-Si₃N₄"], "method": "Every value is calculated by DFT, and not measured, in the plane-wave PAW program VASP 6.6.1. The cell has 168 sites, on a lattice from r²SCAN in our DFT code, with one mean-value k-point, a cutoff of 410 eV and the PAW files Al_GW, C, N and Si_GW. The start is the lowest state of this charge in an earlier search of many sites, shapes and spins, in r²SCAN and HSE06. Its relaxation is in the meta-GGA r²SCAN, as a closed shell. That state's bonds, charges and core levels are used to choose at most three atoms, within 5.5 Å of the defect. On that structure, r²SCAN, the screened hybrid HSE06 and the GGA PBEsol give each one's binding energy as the difference of two total energies (ΔSCF), without and with a whole core hole. Its electron leaves the cell, the valence electrons relax, and the atoms and the other core electrons are held. The hole has no spin, and there is no spin–orbit coupling. Such an energy holds a constant of the PAW file, so only its shift is given, from a reference in the same supercell. Our own code aligns each cell with the perfect one by its far atoms' core levels, and takes out the potential of a charged defect's images, as Kumagai and Oba's point charges (Phys. Rev. B 89, 195205) in the crystal's calculated static permittivity. Bader charges are from critic2, with the smooth valence density summed in the whole density's basins, so they can differ from all-electron ones. The warm-ups start from neutral atoms' density, which in a charged cell draws a harmless warning from VASP's mixer (BRMIX).", "definitions": "A positive shift is to a higher binding energy. It's that between two peaks of one sample, with one Fermi level, in the limit of few defects. A defect that moves the Fermi level also moves all the peaks together, which isn't counted. A charged defect's own potential is counted, with no screening by free carriers or by a nearby defect of the other sign. The initial-state part is from the Kohn–Sham core level in the ground state, and the screening part is the rest, which is negative where the electrons screen the hole better than at the reference. The final state is the one that an SCF with a closed shell reached, and there are no satellites, widths or intensities. Few atoms lie beside a dilute defect, so a shift doesn't show that its peak could be seen. A small v is a vacancy.", "lab_check": "This method missed its lab check, whose mark was a mean miss of 25%. On 36 shifts of a host's atom with one or two known bonds changed, r²SCAN's mean miss was 0.63 eV, or 56% of the measured shifts' mean size (59% in HSE06 and 52% in PBEsol). Of the 34 that were measured at 0.3 eV or more, it gave 33 the right sign and 1 almost no shift, but it gave the smaller shift of Si–H in silicon the wrong sign. All are lines of O, C, Si, Ge or As, so no metal's line was checked, and none was measured at a lone defect in a bulk crystal. They are of the same bond at a surface, at an interface or in a film, where its strain, screening and charge differ. Our shift was too large in 13 of the 14 where our defect was charged (mostly O–H), and too small in 15 of the 22 where it was neutral. On 6 shifts between two forms of a guest, mostly in heavily doped or implanted samples, r²SCAN's mean miss was 2.55 eV (89%), with every sign right. Most of that miss is from two shifts in SiO₂ between forms of opposite charge, which it made about 2.5 times too large.", "known_error": "In our tests in r²SCAN, a cell about twice as large moved 35 shifts at 16 charged defects by a mean 0.02 eV (1.5% of their mean size) and at most 0.08, and 12 shifts at 6 neutral ones by a mean 0.04 eV (6%) and at most 0.15, at a deep defect in silicon. A cutoff of 600 eV with harder PAW files for the light elements moved 20 shifts by a mean 0.01 eV (0.7%). Like atoms' core levels in the perfect cells differ by up to 0.04 eV, and mostly by under 0.01, so a shift of under 0.1 eV means little. Searching 61 defects again, with three times the random moves, found a lower state at 7 of their 183 stable charges (4%).", "notes": ["In our tests on a few gas molecules, the frozen core of this PAW file for Al put two Al 2p shifts a mean 0.15 eV (12%) off all-electron ΔSCF's in PySCF."], "lines": [{"line": "Al 2p", "atom": "Al1", "which": "the defect's own Al", "neighbours_in_r²SCAN": "4 N at 1.83 to 1.86 Å", "Bader_charge_in_r²SCAN_e": 2.42, "against": "the line of Al_Si(-1) in the same crystal", "shift_eV": {"r²SCAN": 0.14, "HSE06": 0.14, "PBEsol": 0.13}, "agreement_between_methods": "The three methods agree on the sign. They span 0.01 eV, or 7% of their mean size.", "parts_in_r²SCAN_eV": {"initial_state": 0.15, "screening": -0.01}, "alignment_and_images_included_in_r²SCAN_eV": -0.07, "reference_sites_in_r²SCAN": [{"neighbours": "4 N at 1.83 Å", "Bader_charge_e": 2.42}]}, {"line": "C 1s", "atom": "C2", "which": "the defect's own C", "neighbours_in_r²SCAN": "4 N at 1.45 to 1.58 Å", "Bader_charge_in_r²SCAN_e": 1.22, "against": "the line of C_Si(0) in the same crystal", "shift_eV": {"r²SCAN": -0.67, "HSE06": -0.66, "PBEsol": -0.66}, "agreement_between_methods": "The three methods agree on the sign. They span 0.01 eV, or 2% of their mean size.", "parts_in_r²SCAN_eV": {"initial_state": -0.69, "screening": 0.02}, "alignment_and_images_included_in_r²SCAN_eV": -0.43, "reference_sites_in_r²SCAN": [{"neighbours": "4 N at 1.52 to 1.54 Å", "Bader_charge_e": 1.2}]}, {"line": "N 1s", "atom": "N3", "which": "the N whose bonds the defect changes most, or one of several such, which is on or near a site of its own, 1.4 Å from the nearest part of the defect", "neighbours_in_r²SCAN": "1 C at 1.45 Å, 1 Si at 1.73 Å and 1 Al at 1.86 Å", "Bader_charge_in_r²SCAN_e": -1.82, "against": "the line of N on the same kind of site in the perfect crystal", "shift_eV": {"r²SCAN": -0.65, "HSE06": -0.66, "PBEsol": -0.62}, "shift_from_the_mean_line_of_all_its_sites_eV": {"r²SCAN": -0.95, "HSE06": -0.97, "PBEsol": -0.91}, "agreement_between_methods": "The three methods agree on the sign. They span 0.04 eV, or 6% of their mean size.", "parts_in_r²SCAN_eV": {"initial_state": -0.59, "screening": -0.06}, "alignment_and_images_included_in_r²SCAN_eV": -0.51, "reference_sites_in_r²SCAN": [{"share": 0.75, "neighbours": "3 Si at 1.73 to 1.74 Å", "Bader_charge_e": -2.31, "shift_from_the_mean_eV": 0.1}, {"is_this_atom's": true, "share": 0.25, "neighbours": "3 Si at 1.73 Å", "Bader_charge_e": -2.31, "shift_from_the_mean_eV": -0.3}]}], "structure_in_r²SCAN": {"shape": "One Al lies on a 4-fold site of Si, with 4 N at 1.83 to 1.86 Å. One C lies on a 4-fold site of Si, with 4 N at 1.45 to 1.58 Å. Those two atoms are 2.87 Å apart.", "largest_force_eV_per_Å": 0.02, "triplet_above_the_closed_shell_at_this_structure_and_k_point_eV": 4.57, "nearest_and_most_shifted_atoms": {"columns": "atom, x, y and z (Å from the defect's middle), Bader charge (e), and initial-state shift (eV; Al 2p, C 1s, N 1s and Si 2p) from its own site in the perfect crystal, or for one of the defect's own atoms from its reference", "rows": ["Al1 -1.422 0.210 -0.002 +2.42 +0.15", "C2 1.422 -0.210 0.002 +1.22 -0.69", "N3 0.114 -0.833 0.001 -1.82 -0.59", "N4 2.206 -0.580 1.294 -1.84 +0.16", "N5 2.206 -0.581 -1.291 -1.84 +0.16", "N6 1.246 1.359 0.001 -1.85 +0.17", "N7 -1.550 1.174 -1.553 -2.32 -1.46", "N8 -1.548 1.174 1.550 -2.32 -1.45", "N9 -2.924 -0.883 -0.003 -2.31 -1.25", "Si10 1.402 -0.195 -2.821 +3.07 -0.34", "Si11 1.402 -0.194 2.825 +3.07 -0.34", "Si12 -0.272 -2.519 0.005 +3.07 -0.51", "Si13 -1.558 0.193 2.920 +3.09 -0.80", "Si14 -1.559 0.193 -2.923 +3.09 -0.80", "Si15 3.798 -1.311 1.404 +3.07 -0.31", "Si16 3.799 -1.311 -1.405 +3.07 -0.31", "Si17 -1.742 2.847 -1.469 +3.08 -0.73", "Si18 -1.741 2.848 1.472 +3.08 -0.73", "Si19 -3.725 -1.339 1.431 +3.08 -0.66"]}, "references": {"Al_Si(-1)": "One Al lies on a 4-fold site of Si, with 4 N at 1.83 Å.", "C_Si(0)": "One C lies on a 4-fold site of Si, with 4 N at 1.52 to 1.54 Å."}, "primitive_cell_Å": ["0.0000 0.0000 -2.9061", "3.8027 -6.5865 0.0000", "-7.6055 0.0000 0.0000"], "supercell_matrix": [[0, 2, 1], [0, 1, -1], [-4, -1, 0]], "nearest_image_Å": 13.2}, "run_times": ["r²SCAN relaxation in VASP, with core levels and a triplet's single point, 2 runs (168 atoms): 352 to 601 s each on 16 vCPUs (AMD EPYC).", "r²SCAN relaxation of the perfect cell in VASP, with core levels and Bader charges (168 atoms): 447 s on 16 vCPUs (AMD EPYC).", "r²SCAN relaxation in VASP, with core levels, a triplet's single point and Bader charges (168 atoms): 821 s on 16 vCPUs (AMD EPYC).", "r²SCAN single point in VASP, and its Bader charges in critic2, 4 runs (168 atoms): 226 to 274 s each on 16 vCPUs (AMD EPYC).", "r²SCAN single points without a core hole and with each, in VASP, from a semilocal warm-up, 4 runs (168 atoms): 450 to 1,037 s each on 16 vCPUs (AMD EPYC, Intel Xeon).", "HSE06 single point without a core hole, in VASP, from a semilocal warm-up, 4 runs (168 atoms): 642 to 839 s each on 16 vCPUs (AMD EPYC, Intel Xeon).", "HSE06 single point with a core hole, in VASP, from a semilocal warm-up, 7 runs (168 atoms): 758 to 1,075 s each on 16 vCPUs (AMD EPYC, Intel Xeon).", "PBEsol single points without a core hole and with each, in VASP, from a semilocal warm-up, 4 runs (168 atoms): 195 to 494 s each on 16 vCPUs (AMD EPYC, Intel Xeon).", "PBEsol single point without a core hole, in VASP, from a semilocal warm-up (168 atoms): 168 s on 16 vCPUs (AMD EPYC)."]}